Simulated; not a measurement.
{"formula": "V4W3Al", "space_group": "Pmmm", "property": "plasma frequency and Fermi velocity", "method": {"name": "r²SCAN", "program": "The DFT code and BoltzTraP2 26.3.1", "known_error": "In our tests on 28 metals, its plasma frequencies missed the measured ones by 13% in the median and were mostly too high, most of all in the magnets Fe and FeSn, at 1.7 and 2.6 times the measured."}, "notes": ["BoltzTraP2 interpolated the bands from 2800 irreducible k-points. The sums over the Fermi surface are at 300 K, without spin–orbit coupling. The plasma frequency is Drude's, unscreened. All electrons are taken to have one mean free path λ, which isn't calculated. Correlations that make electrons heavier are left out.", "These are the figures of the magnetic order that is given, and can change much with that order."], "caution": "The crystal's structure or ground state is in some doubt; see the notes after the results.", "structure": {"cell": {"a": 3.106, "b": 4.284, "c": 8.651}, "sites": [["V", "1a", 0, 0, 0], ["V", "1c", 0, 0, 0.5], ["V", "2r", 0, 0.5, 0.246], ["W", "1f", 0.5, 0.5, 0], ["W", "2s", 0.5, 0, 0.2578], ["Al", "1h", 0.5, 0.5, 0.5]], "relaxed_in": "r²SCAN", "starting_structure": "a calculated one from the Alexandria database"}, "values": {"plasma_frequency_eV": 3.58, "rms_fermi_velocity_1e5_m_per_s": 3.38, "resistivity_times_mean_free_path_1e-16_ohm_m2": 14.1, "lowest_plasma_frequency_eV": 2.76, "highest_plasma_frequency_eV": 4.48, "resistivity_times_mean_free_path_along_best_axis_1e-16_ohm_m2": 9.44, "resistivity_times_mean_free_path_along_worst_axis_1e-16_ohm_m2": 23.7}, "ground_state": {"method": "r²SCAN", "program": "dft", "energy_above_hull_meV_per_atom": 51, "magnetic_order": "antiferromagnetic", "kind_of_order_is_decided_in_this_method": false}, "notes_on_the_results": {"notes": ["The plasma frequency is 4.48 eV along a, 3.27 along b and 2.76 along c, with a root mean square of 3.58. On their own k-mesh, these sums have 0.62 states per eV and atom at the Fermi level.", "The resistivity times λ is 9.44 × 10⁻¹⁶ Ω m² along a, 15.6 along b and 23.7 along c, with a harmonic mean of 14.1.", "The remaining notes are on the crystal's structure and ground state.", "The magnetic order is undecided, since the lowest states are too close to rank with confidence. Only some starts reach its moments, and DFT often gives such a metal moments that the real one lacks, so this one's may not be real."]}, "run_times": {"this_property": ["r²SCAN single point with band energies, 16 runs (16 atoms, 384 k-points, spin-polarised): from 43 s (bands at 65 k-points) to 89 s (bands at 320 k-points) on 16 vCPUs (AMD EPYC), summing to 18 min.", "BoltzTraP2, band interpolation and Boltzmann transport, 5 runs (16 atoms): from 5 s (28 bands, 65 irreducible k-points) to 59 s (30 bands, 2,800 irreducible k-points) on 4 vCPUs (AMD EPYC), summing to 93 s.", "Together these used 4.8 vCPU-hours."]}}